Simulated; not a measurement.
{"material": "amorphous SiO₂/largely crystalline HfO₂ with an oxide layer of 75% Lu and 25% Zr", "family": "dipole layers between amorphous silica and largely crystalline hafnia", "design": {"dopant": "Lu", "codopant": "Zr", "share": 25}, "added_cations_1e14_per_cm2": {"Lu": 5.44, "Zr": 1.81}, "method": "Learned potentials made this structure. NEP89 quenched the two films, and PET-MAD relaxed them, and then, with every mass set to 25 u, melted the middle of the stack at 5000 K, held it at 3200 K for 4.5 ps, cooled it to 1400 K in 9 ps and then to 100 K, and relaxed it. r²SCAN at 500 eV (PAW, Γ point, dipole correction) then relaxed it for up to 12 steps, towards 0.12 eV/Å. Atoms tagged 0 stayed where the potentials put them, and those tagged 2 moved as one body. The undoped stacks' and crystalline oxides' values were calculated beforehand in the DFT code, with the same PAW files. A threshold shift is the vacuum step of a blank, which is the same stack with a layer of HfO₂, less this stack's.", "check_against_measurements": "This method missed its check: for six elements, differences between mean shifts were 0.32 V off, where 0.25 was allowed and predicting no change gives 0.44. That supports a large change's direction, and not its size. The other quantities are unchecked. No measured shift was compared for Lu. No measured shift was compared for Zr.", "limits": "There is no silicon channel, gate metal or fixed charge, and the layer was put at the interface by hand. The potentials have no explicit long-range electrostatics. PET-MAD's energies favour large dipoles more than r²SCAN's do, so it probably exaggerates differences between layers. The slab's free faces can set its gap. The melt's height is fixed by an assumed volume for each oxide, which the added thickness mostly repeats.", "note": "This is one small glass. Its step scatters from glass to glass by 0.6 to 1.2 V, depending on the layer, so only the mean of many is a prediction. A state's shares are as the DFT code divides it among the atoms, and another division would give other shares.", "zero_of_the_shifts": "The blank only adds HfO₂ to HfO₂, which should shift nothing, yet its vacuum step lies 0.26 ± 0.05 V from that of the stack with no layer, for an unknown cause. So the zero of these shifts is unsure by about that much, and those from the blank were mostly more negative than the measured ones. This layer's mean shift is negative from the blank and positive from the stack with no layer, so the calculation doesn't show which way it moves a threshold.", "threshold_shift_of_all_cells_V": {"mean": -0.255, "standard_error": 0.071, "cells": 127, "mean_from_the_stack_with_no_layer": 0.009}, "r2SCAN": {"vacuum_step_hafnia_less_silica_eV": -0.422, "slab_gap_eV": 4.111, "highest_filled_state_shares": {"Si": 0.0, "O": 0.95, "Hf": 0.04, "Zr": 0.0, "Lu": 0.0}, "lowest_empty_state_shares": {"Si": 0.0, "O": 0.39, "Hf": 0.55, "Zr": 0.04, "Lu": 0.03}, "threshold_shift_V": -0.845, "largest_force_left_eV_per_angstrom": 1.075, "dopants": {"Lu": {"effective_coordination_number": 5.55, "oxygen_bond_angstrom": 2.224, "share_of_its_oxygens_on_Si": 0.46, "share_of_its_oxygens_on_Hf": 0.58}, "Zr": {"effective_coordination_number": 4.46, "oxygen_bond_angstrom": 2.004, "share_of_its_oxygens_on_Si": 0.38, "share_of_its_oxygens_on_Hf": 0.25}}, "Si_O_Si_bridges": 38, "oxygens_on_one_Si": 20, "O_O_bonds": 0}, "structure_from_the_learned_potentials": {"cell_angstrom": [10.5, 10.5, 29.0], "elements": "Si O Si O O O O O O Si O O Si O O O Si O O O Si O O O Si O O O O O Si O Si Si Si Si Si Si O O O O O Si Si O O O Si O O Si O Si Si O O Si O Si O O O O Si O O O O O Si O O O O Hf O O O O Hf O O Hf O Hf Hf O O O O O Hf O Hf O Hf O Hf Hf Hf O Hf O Hf O Hf O Hf O O Hf O O Hf O Hf O O O O O O Hf Hf Hf Hf O O O O Hf O O O O O O O O O Hf O O Zr O O Lu O O Lu O O Lu O Lu O O O O O Zr Lu O Lu", "tags": "110101100111101110000000111110101111000111001001001010011001101110010001122221121222121211112112111212122211222112112211121112211222222211112212111111111111111111111", "positions_angstrom": [[9.356, 4.984, 16.432], [5.454, 5.244, 12.034], [9.562, 9.841, 6.485], [1.4, 9.478, 12.183], [8.583, 8.67, 5.877], [9.881, 3.001, 11.416], [0.858, 8.352, 16.203], [3.155, 3.699, 8.04], [9.185, 4.072, 5.78], [2.645, 8.405, 11.996], [1.374, 10.323, 9.694], [4.171, 8.967, 12.231], [7.1, 7.685, 9.708], [2.905, 9.26, 7.773], [4.005, 10.293, 9.965], [5.842, 3.592, 9.897], [2.737, 9.466, 9.378], [1.441, 1.63, 7.476], [7.373, 2.01, 5.96], [2.531, 6.176, 7.49], [7.741, 3.559, 6.411], [5.068, 5.57, 7.77], [2.299, 7.861, 5.549], [6.284, 1.317, 8.231], [0.88, 0.138, 11.203], [1.424, 3.199, 9.838], [7.043, 7.549, 13.487], [6.054, 8.745, 10.329], [8.312, 1.88, 12.929], [8.574, 0.166, 7.502], [7.867, 0.091, 16.361], [7.752, 3.458, 8.067], [5.088, 9.793, 11.101], [6.859, 2.59, 9.126], [5.432, 5.107, 10.439], [8.857, 1.697, 11.41], [7.122, 0.737, 6.975], [2.515, 6.272, 5.872], [0.587, 4.054, 7.496], [2.611, 8.128, 10.352], [7.819, 1.906, 10.234], [3.887, 5.407, 9.914], [2.121, 0.061, 5.572], [1.067, 1.28, 5.907], [4.011, 9.24, 17.675], [4.037, 5.784, 5.396], [10.129, 0.573, 5.572], [8.466, 7.721, 10.586], [3.575, 5.255, 8.324], [0.416, 9.106, 6.997], [5.836, 3.386, 14.038], [7.108, 8.424, 6.576], [2.696, 5.673, 15.242], [5.492, 5.781, 6.209], [1.964, 9.177, 6.447], [9.077, 10.218, 15.355], [5.866, 0.444, 11.854], [1.657, 3.068, 8.212], [7.347, 8.009, 8.135], [1.037, 2.997, 11.401], [6.516, 6.179, 9.881], [6.373, 9.893, 6.416], [10.164, 7.385, 13.582], [2.385, 7.352, 13.167], [3.67, 0.527, 15.354], [0.985, 2.749, 5.198], [1.237, 5.369, 5.324], [9.762, 0.359, 11.234], [6.233, 7.219, 5.943], [6.572, 4.59, 5.883], [0.334, 4.105, 5.895], [9.194, 8.674, 18.318], [4.06, 0.958, 20.254], [2.293, 8.069, 21.982], [0.53, 3.136, 23.797], [4.042, 6.955, 22.268], [5.788, 5.549, 21.783], [5.321, 9.304, 18.644], [5.787, 6.627, 18.063], [7.546, 0.329, 23.734], [5.971, 0.546, 19.696], [4.038, 3.14, 23.795], [0.537, 0.327, 23.74], [4.036, 1.704, 22.27], [0.053, 5.116, 15.284], [0.542, 6.953, 22.275], [9.248, 5.298, 19.575], [7.534, 3.138, 23.793], [7.452, 4.34, 19.148], [9.449, 6.122, 17.624], [7.43, 9.514, 19.932], [0.471, 0.461, 17.598], [9.285, 4.288, 23.37], [2.491, 1.844, 18.61], [5.701, 5.408, 19.638], [2.281, 0.292, 21.785], [0.692, 8.061, 18.332], [2.31, 6.519, 17.973], [4.09, 5.992, 16.673], [2.284, 4.287, 23.37], [2.1, 0.292, 19.739], [5.786, 2.82, 21.975], [1.195, 7.004, 14.749], [4.035, 5.579, 23.736], [0.532, 1.702, 22.268], [4.048, 8.388, 23.797], [7.211, 8.165, 18.507], [0.516, 4.274, 19.56], [5.787, 4.289, 23.364], [7.542, 8.388, 23.795], [5.793, 8.072, 21.973], [0.461, 0.18, 15.692], [8.319, 5.127, 12.848], [9.285, 5.548, 21.789], [2.328, 5.438, 19.636], [5.31, 6.348, 15.097], [9.295, 9.54, 23.366], [9.296, 8.07, 21.981], [3.992, 4.251, 19.189], [6.99, 9.171, 16.507], [7.59, 6.748, 20.03], [0.547, 8.385, 23.802], [0.367, 2.171, 15.077], [3.918, 2.733, 17.582], [9.244, 0.016, 19.576], [7.538, 1.704, 22.264], [5.795, 9.537, 23.365], [0.48, 6.753, 19.968], [5.149, 4.236, 16.847], [5.79, 0.296, 21.783], [7.533, 5.581, 23.742], [7.542, 6.955, 22.269], [4.039, 0.329, 23.738], [2.283, 2.816, 21.985], [9.291, 0.295, 21.778], [2.278, 5.544, 21.787], [0.361, 1.461, 20.092], [7.67, 1.513, 20.216], [4.015, 6.583, 20.222], [8.238, 0.71, 17.832], [0.536, 5.577, 23.747], [2.294, 9.538, 23.37], [0.525, 9.429, 19.847], [9.284, 2.822, 21.977], [8.62, 7.078, 12.473], [5.675, 1.963, 18.261], [1.552, 1.508, 11.778], [6.304, 1.454, 13.646], [4.934, 10.451, 14.545], [1.24, 3.894, 12.753], [9.586, 3.568, 13.667], [9.364, 3.605, 17.326], [2.641, 9.146, 18.549], [7.163, 3.079, 17.205], [7.992, 4.696, 15.564], [2.046, 3.613, 14.949], [4.135, 8.149, 16.494], [3.61, 2.162, 15.468], [2.18, 3.791, 17.067], [3.944, 0.214, 16.955], [7.096, 1.375, 15.707], [6.375, 5.185, 13.803], [5.699, 8.433, 14.861], [2.281, 10.42, 14.873], [0.613, 2.65, 18.142]]}, "structure_after_r2SCAN": {"cell_angstrom": [10.5, 10.5, 29.0], "elements": "Si O Si O O O O O O Si O O Si O O O Si O O O Si O O O Si O O O O O Si O Si Si Si Si Si Si O O O O O Si Si O O O Si O O Si O Si Si O O Si O Si O O O O Si O O O O O Si O O O O Hf O O O O Hf O O Hf O Hf Hf O O O O O Hf O Hf O Hf O Hf Hf Hf O Hf O Hf O Hf O Hf O O Hf O O Hf O Hf O O O O O O Hf Hf Hf Hf O O O O Hf O O O O O O O O O Hf O O Zr O O Lu O O Lu O O Lu O Lu O O O O O Zr Lu O Lu", "tags": "110101100111101110000000111110101111000111001001001010011001101110010001122221121222121211112112111212122211222112112211121112211222222211112212111111111111111111111", "positions_angstrom": [[9.274, 4.825, 16.161], [5.32, 4.913, 12.008], [9.562, 9.841, 6.485], [1.372, 9.317, 12.113], [8.583, 8.67, 5.877], [9.881, 2.851, 11.315], [0.784, 8.06, 15.796], [3.155, 3.699, 8.04], [9.185, 4.072, 5.78], [2.674, 8.313, 11.919], [1.273, 10.198, 9.647], [4.196, 8.917, 12.176], [7.05, 7.64, 9.674], [2.905, 9.26, 7.773], [3.91, 10.311, 9.97], [5.787, 3.54, 9.814], [2.688, 9.433, 9.359], [1.441, 1.63, 7.476], [7.373, 2.01, 5.96], [2.531, 6.176, 7.49], [7.741, 3.559, 6.411], [5.068, 5.57, 7.77], [2.299, 7.861, 5.549], [6.284, 1.317, 8.231], [0.81, -0.009, 11.168], [1.449, 3.157, 9.834], [6.984, 7.34, 13.302], [5.941, 8.671, 10.216], [8.209, 1.857, 12.825], [8.574, 0.166, 7.502], [7.89, -0.187, 15.999], [7.752, 3.458, 8.067], [5.052, 9.767, 11.013], [6.856, 2.575, 9.101], [5.386, 5.018, 10.418], [8.82, 1.586, 11.351], [7.122, 0.737, 6.975], [2.515, 6.272, 5.872], [0.587, 4.054, 7.496], [2.653, 8.063, 10.278], [7.819, 1.854, 10.164], [3.866, 5.411, 9.906], [2.121, 0.061, 5.572], [1.067, 1.28, 5.907], [3.828, 8.893, 17.351], [4.037, 5.784, 5.396], [10.129, 0.573, 5.572], [8.445, 7.722, 10.49], [3.575, 5.255, 8.324], [0.416, 9.106, 6.997], [5.922, 3.323, 14.421], [7.108, 8.424, 6.576], [2.684, 5.293, 14.925], [5.492, 5.781, 6.209], [1.964, 9.177, 6.447], [9.062, 9.887, 14.955], [5.927, 0.401, 11.688], [1.657, 3.068, 8.212], [7.347, 8.009, 8.135], [1.031, 2.859, 11.367], [6.488, 6.128, 9.965], [6.373, 9.893, 6.416], [10.267, 6.972, 13.229], [2.527, 7.189, 13.021], [3.593, 0.393, 15.179], [0.985, 2.749, 5.198], [1.237, 5.369, 5.324], [9.694, 0.216, 11.252], [6.233, 7.219, 5.943], [6.572, 4.59, 5.883], [0.334, 4.105, 5.895], [8.994, 8.31, 17.925], [3.828, 0.763, 19.602], [2.054, 7.694, 21.485], [0.291, 2.761, 23.3], [3.802, 6.58, 21.771], [5.548, 5.174, 21.286], [5.147, 8.906, 18.286], [5.642, 6.362, 17.623], [7.307, -0.046, 23.237], [5.798, 0.203, 19.206], [3.798, 2.765, 23.298], [0.297, -0.048, 23.242], [3.796, 1.329, 21.773], [0.049, 4.842, 15.111], [0.302, 6.578, 21.778], [8.985, 4.897, 19.172], [7.294, 2.763, 23.296], [7.214, 3.999, 18.704], [9.364, 5.936, 17.325], [7.228, 9.178, 19.492], [0.382, -0.298, 17.378], [9.045, 3.913, 22.873], [2.121, 1.347, 17.879], [5.435, 5.024, 19.161], [2.041, -0.083, 21.288], [0.49, 7.724, 17.964], [2.082, 6.237, 17.516], [3.933, 5.802, 16.394], [2.044, 3.912, 22.873], [1.81, -0.087, 19.211], [5.546, 2.445, 21.478], [1.238, 6.662, 14.489], [3.795, 5.204, 23.239], [0.292, 1.327, 21.771], [3.809, 8.012, 23.3], [7.026, 7.806, 18.096], [0.212, 3.829, 19.137], [5.548, 3.914, 22.867], [7.302, 8.013, 23.298], [5.553, 7.697, 21.476], [0.423, -0.237, 15.446], [8.216, 4.94, 12.5], [9.046, 5.173, 21.292], [2.027, 4.978, 19.12], [5.212, 6.205, 14.859], [9.056, 9.165, 22.869], [9.056, 7.695, 21.484], [3.741, 3.715, 19.33], [6.889, 8.975, 16.14], [7.378, 6.392, 19.6], [0.307, 8.01, 23.305], [0.284, 1.851, 15.268], [3.719, 2.409, 17.743], [9.065, -0.448, 19.188], [7.298, 1.329, 21.767], [5.555, 9.162, 22.868], [0.306, 6.342, 19.547], [4.899, 4.098, 16.998], [5.55, -0.08, 21.286], [7.294, 5.206, 23.245], [7.302, 6.58, 21.772], [3.799, -0.046, 23.241], [2.044, 2.441, 21.488], [9.051, -0.08, 21.281], [2.039, 5.169, 21.29], [0.119, 1.08, 19.611], [7.461, 1.148, 19.737], [3.769, 6.223, 19.641], [8.386, 0.441, 17.416], [0.296, 5.202, 23.25], [2.054, 9.163, 22.873], [0.328, 8.992, 19.581], [9.045, 2.447, 21.48], [8.588, 6.887, 12.296], [5.573, 1.605, 17.762], [1.513, 1.354, 11.705], [6.163, 1.458, 13.53], [4.877, 10.408, 14.332], [1.185, 3.703, 12.746], [9.502, 3.542, 13.486], [9.051, 3.422, 16.974], [2.493, 8.736, 18.241], [6.793, 2.954, 16.634], [7.997, 4.757, 15.152], [1.922, 3.288, 15.005], [3.906, 7.895, 16.093], [3.567, 2.0, 15.424], [2.092, 3.698, 17.131], [3.821, -0.135, 16.698], [7.156, 1.112, 15.366], [6.354, 5.091, 13.694], [5.512, 8.306, 14.511], [2.235, 10.328, 14.577], [0.182, 2.181, 17.711]]}, "run_times": ["melt and quench of 2 cells with the learned potential PET-MAD, 64 runs (165 atoms): 2,137 to 4,841 s each on 4 vCPUs (AMD EPYC, Intel Xeon).", "r²SCAN relaxation, 127 runs (165 atoms): 140 to 736 s each on 16 vCPUs (AMD EPYC, Intel Xeon).", "HSE06 single point, 4 runs (165 atoms): 404 to 910 s each on 16 vCPUs (AMD EPYC, Intel Xeon)."]}